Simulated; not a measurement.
{"formula": "CsPb2Br5", "space_group": "I4/mcm", "property": "an insulator's quasiparticle gap, as photoemission measures it", "method": {"name": "a repeat of G₀W₀, starting from the crystal as relaxed in r²SCAN+rVV10", "program": "VASP 6.6.1", "settings": {"start": "r²SCAN"}, "as_run": ["G₀W₀ was repeated only on a coarser k-mesh and with the smaller bases, with no estimate of the repeat's own error. The corrections for finer meshes and for the largest basis are our DFT code's in both results, and are unchecked."], "by_quantity": ["band gap, least direct gap: G₀W₀ from r²SCAN"], "the_first_calculation_in_general": "One step of many-body perturbation theory corrects a starting functional's band edges for screened exchange and correlation. Excitons, phonons and spin–orbit coupling, which usually lower absorption edges, are left out. Started from r²SCAN it averaged 0.1 eV above 24 simple solids' measured gaps, and started from HSE06 0.3, scattering by 0.2. From r²SCAN, shallow filled d levels left gaps too narrow, by 1.4 eV in CuCl and 0.5 in ZnO, probably partly because our basis is incomplete. Our DFT code calculates the quasiparticle levels. Our own scripts extrapolate them in plane waves and k-points, interpolate the corrections onto the crystal's denser bands, and for heavy atoms may estimate spin–orbit coupling from its effect in r²SCAN."}, "notes": ["VASP repeated G₀W₀ from r²SCAN on the ground state's structure, with its own PAW files, on 1 k-point. A band edge lies off that mesh, so the two codes are taken to differ there as they do on it. VASP also repeated the runs that extrapolate the basis, up to a cutoff of 165 eV in the screening, on a coarse mesh. The corrections for finer meshes and higher cutoffs are our DFT code's."], "caution": "Some of these results are doubtful; see the notes after them.", "values": {"band_gap_by_G₀W₀_from_r²SCAN_in_eV": 4.85, "least_direct_gap_by_G₀W₀_from_r²SCAN_in_eV": 5.09, "excess_of_the_least_direct_gap_over_the_band_gap_by_G₀W₀_from_r²SCAN_in_eV": 0.24}, "structure": {"cell": {"a": 8.452, "c": 14.983}, "sites": [["Cs", "4a", 0, 0, 0.25], ["Pb", "8h", 0.1653, 0.6653, 0], ["Br", "4c", 0, 0, 0], ["Br", "16l", 0.1527, 0.6527, 0.3691]], "relaxed_in": "r²SCAN+rVV10", "starting_structure": "a calculated one from the Materials Project"}, "notes_on_the_results": {"notes": ["Band gap by G₀W₀: 4.85 eV with VASP's runs in place of those of our DFT code, against 4.81 from our DFT code alone. The least direct gap is 5.09 eV, against 5.05.", "G₀W₀ was repeated only on a coarser k-mesh and with the smaller bases, with no estimate of the repeat's own error. The corrections for finer meshes and for the largest basis are our DFT code's in both results, and are unchecked."]}, "run_times": {"this_calculation": ["VASP, G₀W₀@r²SCAN quasiparticle energies with their ground state (16 atoms, 1 k-point, 1,392 bands, 100 eV screening cutoff): 19 min on 16 vCPUs (AMD EPYC).", "VASP, G₀W₀@r²SCAN quasiparticle energies with their ground state, 2 runs (16 atoms, 1 k-point): 10 min (1,500 bands, 105 eV screening cutoff) and 19 min (2,760 bands, 165 eV screening cutoff) on 60 vCPUs (AMD EPYC).", "Together these used 35 vCPU-hours."]}}